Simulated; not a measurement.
{"formula": "MgI2", "space_group": "P-3m1", "property": "relaxed structure and ground state", "method": {"name": "r²SCAN", "program": "dft", "spin_orbit_shift_from": {"band gap": "r²SCAN+SOC", "formation energy": "r²SCAN+SOC"}, "in_general": "The crystal is relaxed with density functional theory in a plane-wave PAW code, using r²SCAN, a meta-GGA functional, with spin. DFT starts from a learned potential's guess (PET-MAD or PET-OMat) where that lies near the starting structure, and from the starting structure too where the guess goes far. A few collinear magnetic orders are tried wherever a moment survives, and the relaxation keeps the starting symmetry unless such an order lowers it. All this is at 0 K, for perfectly ordered crystals, without zero-point energy, spin–orbit coupling, a Hubbard U or long-range dispersion forces."}, "structure": {"cell": {"a": 4.187, "c": 7.176}, "sites": [["Mg", "1a", 0, 0, 0], ["I", "2d", "1/3", "2/3", 0.2321]], "relaxed_in": "r²SCAN", "starting_structure": "a measured one from the Crystallography Open Database", "before_relaxation": {"space_group": "P-3m1", "cell": {"a": 4.154, "c": 6.862}, "sites": [["Mg", "1a", 0, 0, 0], ["I", "2d", "1/3", "2/3", 0.2424]]}}, "values": {"volume_Å3_per_atom": 36.31, "density_g_per_cm3": 4.24, "formation_energy_eV_per_atom": -1.23, "cohesive_energy_eV_per_atom": 2.64, "band_gap_eV": 4.23, "least_direct_gap_eV": 4.54, "formation_energy_with_spin_orbit_eV_per_atom": -1.212, "band_gap_with_spin_orbit_eV": 3.88, "magnetic_order": "none"}, "measured": ["Measured at 150 K: a = 4.154 Å and c = 6.862 Å (Brogan et al., Acta Crystallographica C, 2003; COD 2013551). The relaxed volume is 6.2% larger. In the measured cell, the relaxed fractional coordinates put every atom within 0.08 Å of its measured place."], "notes_on_the_results": {"notes": ["Relaxed MgI₂: space group P-3m1, 3 atoms in the primitive cell, 36.31 Å³ per atom, 4.24 g/cm³", "Neighbours: Mg has 6 I at 2.94 Å [MgI₆ octahedron]. I has 3 Mg at 2.94 Å.", "The strongest bonds, judged by their lengths, form layers, and the shortest contact between those is I–I at 4.54 Å.", "Formation energy: −1.230 eV per atom, from hcp Mg (space group P6_3/mmc) and solid I₂ (space group Cmce).", "Magnetism: no moments survive from a start with parallel spins.", "Band gap (r²SCAN): 4.23 eV, indirect, from Γ to a point near k = (0, 0.48, 0.32). The least direct gap is 4.54 eV, at Γ. Here k is in the reciprocal axes of the conventional cell.", "Band gap in r²SCAN, with spin–orbit coupling: 3.88 eV, against 4.23 eV without it. With it the least direct gap is 4.19 eV.", "In r²SCAN the coupling raises the formation energy by 0.018 eV per atom, to −1.212."]}, "run_times": {"this_calculation": ["r²SCAN single point, 2 runs (3 atoms): 3 s (144 k-points, spin-polarised) and 3 s (75 k-points) on 4 vCPUs (AMD EPYC).", "r²SCAN relaxation, 2 runs (3 atoms): 4 s (144 k-points, 6 steps) and 5 s (450 k-points, 3 steps) on 4 vCPUs (AMD EPYC).", "r²SCAN single point with band energies, 3 runs (3 atoms, 144 k-points): from 2 s (bands at 11 k-points) to 4 s (bands at 70 k-points) on 4 vCPUs (AMD EPYC), summing to 9 s.", "r²SCAN+SOC single point with band energies, 2 runs (3 atoms, 75 k-points): 3 s (bands at 9 k-points) and 4 s (with a search for the band edges over many further k-points) on 4 vCPUs (AMD EPYC).", "Together these used 2.1 vCPU-minutes."]}}